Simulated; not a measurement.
{"formula": "Mg3Rh2Ga2", "space_group": "R-3m", "property": "relaxed structure and formation energy", "method": {"name": "r²SCAN", "program": "dft", "known_error": "On alloys and other crystals with few anions or none in our tests, it missed measured formation enthalpies by 0.05 eV per atom and volumes by 1.5% on average. Its competing phases and elements may have used any of our builds. Put on one zero, their energies agreed within 0.13 meV per atom in nine of ten, but about one magnetic run in fifty ended in another state."}, "notes": ["A learned potential took the relaxation's first steps, and DFT finished it. No distortion of lower symmetry was looked for, except any that an order of spins or orbitals brings, so the crystal may be unstable against one.", "The hull is built from a list of measured and predicted phases of these elements, in the same method. Most of those were relaxed by a learned potential and then loosely by DFT, which in a few left the potential's cell as it was.", "In our tests the cohesive energies of 22 transition metals missed by 0.4 eV per atom on average, and a compound carries its elements' errors in proportion.", "The states at the Fermi level are averaged over about 0.1 eV.", "A label such as Mg1 counts that element's sites, in the structure's order.", "The formation energy is relative to hcp Mg, fcc Rh and α-Ga.", "Our list of phases has no other structure of this formula, so none was compared."], "values": {"formation_energy_eV_per_atom": -0.551, "energy_above_hull_meV_per_atom": 0, "cohesive_energy_eV_per_atom": 3.65, "band_gap_eV": 0.0, "states_at_fermi_level_per_eV_per_atom": 0.43, "unenhanced_sommerfeld_coefficient_mJ_per_K2_per_mol_of_atoms": 1.01, "density_g_per_cm3": 6.08, "volume_Å3_per_atom": 16.32, "magnetic_order": "none", "dimensions_of_bonding": 3, "is_polar": false, "nearest_neighbours_Å": {"Rh–Ga": 2.52, "Mg–Rh": 2.79, "Mg–Mg": 2.81}, "neighbours": {"Mg1": "2 Mg at 2.81 Å, 6 Rh at 2.85 Å and 6 Ga at 2.87 Å", "Mg2": "4 Rh (1 at 2.79 and 3 at 2.92 Å), 4 Mg (1 at 2.81 and 3 at 2.84 Å) and 3 Ga at 2.89 Å", "Rh": "4 Ga (3 at 2.52 and 1 at 2.72 Å) and 7 Mg (1 at 2.79, 3 at 2.85 and 3 at 2.92 Å)", "Ga": "4 Rh (3 at 2.52 and 1 at 2.72 Å) and 6 Mg (3 at 2.87 and 3 at 2.89 Å)"}, "shortest_distances_of_other_pairs_Å": {"Rh–Rh": 3.66, "Ga–Ga": 3.75}, "lowest_mixture_of_other_formulas": [{"formula": "Mg8Rh5Ga4", "space_group": "C2/m", "share_of_atoms": 0.809, "formation_energy_eV_per_atom": -0.543, "structure_is_from": "our own calculations"}, {"formula": "MgRhGa2", "space_group": "P2_1/c", "share_of_atoms": 0.191, "formation_energy_eV_per_atom": -0.572, "structure_is_by_analogy": true}], "energy_above_that_mixture_meV_per_atom": -2}, "structure": {"cell": {"a": 4.362, "c": 20.792}, "sites": [["Mg", "3a", 0, 0, 0], ["Mg", "6c", 0, 0, 0.135], ["Rh", "6c", 0, 0, 0.2694], ["Ga", "6c", 0, 0, 0.4]], "relaxed_in": "r²SCAN", "before_relaxation": {"source": "a guess, made by putting other elements into another crystal's structure, and relaxing or resizing it with learned potentials", "space_group": "R-3m", "cell": {"a": 4.386, "c": 20.048}, "sites": [["Mg", "3a", 0, 0, 0], ["Mg", "6c", 0, 0, 0.1372], ["Rh", "6c", 0, 0, 0.2753], ["Ga", "6c", 0, 0, 0.4065]]}}, "notes_on_the_results": {"notes": ["No lower state came from starting with parallel or opposed spins."]}, "run_times": {"relaxation_and_ground_state": ["The learned potential PET-MAD, first guess at the structure, which DFT may not use (7 atoms): 8 s on 4 vCPUs (Intel Xeon).", "r²SCAN single point, 8 runs: from 7 s (7 atoms, 108 k-points, spin-polarised) to 14 s (14 atoms, 128 k-points, spin-polarised, light settings) on 4 vCPUs (AMD EPYC), summing to 85 s.", "r²SCAN single point, 2 runs (14 atoms, 128 k-points, spin-polarised, light settings): 7 to 8 s each on 16 vCPUs (AMD EPYC).", "r²SCAN relaxation (7 atoms, 392 k-points, 7 steps): 16 s on 4 vCPUs (AMD EPYC).", "r²SCAN relaxation (7 atoms, 864 k-points, 5 steps): 10 s on 16 vCPUs (AMD EPYC).", "r²SCAN single point with band energies (7 atoms, 500 k-points, bands at 213 k-points): 14 s on 4 vCPUs (AMD EPYC).", "Together these used 15 vCPU-minutes."]}}